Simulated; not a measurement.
{"series": "on bare Pd(111): WL₆ dissociates at its bond to L", "what_changes": "the ligand L", "about": "These values are gathered from the members' own records, and the series may have further members that aren't given here. A pair of members is compared in the methods that have both. The methods disagree on it if two put it in opposite orders, each by more than any stated margin, and it's otherwise too close to tell if one is within that margin. Signs are counted likewise. A percentage is null where the mean size is within the margin. Agreement between methods doesn't show that they're right.", "quantities": [{"quantity": "the barrier from the lowest earlier minimum on the surface to the saddle, in eV", "methods_and_checks": ["Plane-wave PAW DFT on slabs in the DFT code, with no zero-point terms. A learned potential proposed the structures, r²SCAN+rVV10 converged them, and any other method is a single point on those. This sort of step missed our check against measurements. Against 10 barriers from the gas to the dissociation of H₂, CH₄ and NH₃ on elemental metals, derived from experiments, r²SCAN+rVV10 was off by 0.34 eV on average (55% of their mean size), and too low in 9. Of 24 differences over 0.3 eV between those cases, r²SCAN+rVV10 had the right sign in 24, and was off by 0.26 eV (35%) on average. Most of the references are for a rigid face, where ours relaxes. That of H₂ on Ru is on the way in from the gas, where ours is a later saddle. No precursor was checked. The methods' agreement is therefore also counted without them."], "members": [{"member": "CO", "note": "Its own record lists a doubt.", "r²SCAN+rVV10": 0.02, "rev-vdW-DF2": 0.02, "RPBE": 0.02}, {"member": "F", "note": "Its own record lists a doubt.", "r²SCAN+rVV10": 0.98, "rev-vdW-DF2": 1.35, "RPBE": 2.05}], "agreement": {"margin": 0.03, "rev-vdW-DF2 against r²SCAN+rVV10": {"on_each_member's_sign": {"agree": 1, "disagree": 0, "too_close_to_tell": 1}, "on_each_pair's_order": {"agree": 1, "disagree": 0}, "mean_difference": 0.185, "mean_absolute_difference_as_percent_of_the_mean_size": 37.0, "mean_absolute_difference_in_changes_between_members_as_percent_of_their_mean_size": 38.5}, "RPBE against r²SCAN+rVV10": {"on_each_member's_sign": {"agree": 1, "disagree": 0, "too_close_to_tell": 1}, "on_each_pair's_order": {"agree": 1, "disagree": 0}, "mean_difference": 0.535, "mean_absolute_difference_as_percent_of_the_mean_size": 107.0, "mean_absolute_difference_in_changes_between_members_as_percent_of_their_mean_size": 111.5}}}, {"quantity": "the largest rise on the whole way from the reactants to the products, any desorption included, in eV", "methods_and_checks": ["Plane-wave PAW DFT on slabs in the DFT code, with no zero-point terms. A learned potential proposed the structures, r²SCAN+rVV10 converged them, and any other method is a single point on those. This sort of step missed our check against measurements. Against 10 barriers from the gas to the dissociation of H₂, CH₄ and NH₃ on elemental metals, derived from experiments, r²SCAN+rVV10 was off by 0.34 eV on average (55% of their mean size), and too low in 9. Of 24 differences over 0.3 eV between those cases, r²SCAN+rVV10 had the right sign in 24, and was off by 0.26 eV (35%) on average. Most of the references are for a rigid face, where ours relaxes. That of H₂ on Ru is on the way in from the gas, where ours is a later saddle. No precursor was checked. The methods' agreement is therefore also counted without them."], "members": [{"member": "CO", "note": "Its own record lists a doubt.", "r²SCAN+rVV10": 0.02, "rev-vdW-DF2": 0.02, "RPBE": 0.21}, {"member": "F", "note": "Its own record lists a doubt.", "r²SCAN+rVV10": 0.98, "rev-vdW-DF2": 1.35, "RPBE": 2.44}], "agreement": {"margin": 0.03, "rev-vdW-DF2 against r²SCAN+rVV10": {"on_each_member's_sign": {"agree": 1, "disagree": 0, "too_close_to_tell": 1}, "on_each_pair's_order": {"agree": 1, "disagree": 0}, "mean_difference": 0.185, "mean_absolute_difference_as_percent_of_the_mean_size": 37.0, "mean_absolute_difference_in_changes_between_members_as_percent_of_their_mean_size": 38.5}, "RPBE against r²SCAN+rVV10": {"on_each_member's_sign": {"agree": 1, "disagree": 0, "too_close_to_tell": 1}, "on_each_pair's_order": {"agree": 1, "disagree": 0}, "mean_difference": 0.825, "mean_absolute_difference_as_percent_of_the_mean_size": 165.0, "mean_absolute_difference_in_changes_between_members_as_percent_of_their_mean_size": 132.3}}}, {"quantity": "the saddle's energy from the gas, in eV", "methods_and_checks": ["Plane-wave PAW DFT on slabs in the DFT code, with no zero-point terms. A learned potential proposed the structures, r²SCAN+rVV10 converged them, and any other method is a single point on those. This sort of step missed our check against measurements. Against 10 barriers from the gas to the dissociation of H₂, CH₄ and NH₃ on elemental metals, derived from experiments, r²SCAN+rVV10 was off by 0.34 eV on average (55% of their mean size), and too low in 9. Of 24 differences over 0.3 eV between those cases, r²SCAN+rVV10 had the right sign in 24, and was off by 0.26 eV (35%) on average. Most of the references are for a rigid face, where ours relaxes. That of H₂ on Ru is on the way in from the gas, where ours is a later saddle. No precursor was checked. The methods' agreement is therefore also counted without them."], "members": [{"member": "CO", "note": "Its own record lists a doubt.", "r²SCAN+rVV10": -2.63, "rev-vdW-DF2": -2.05, "RPBE": 0.21}, {"member": "F", "note": "Its own record lists a doubt.", "r²SCAN+rVV10": 0.41, "rev-vdW-DF2": 1.05, "RPBE": 2.44}], "agreement": {"margin": 0.03, "rev-vdW-DF2 against r²SCAN+rVV10": {"on_each_member's_sign": {"agree": 2, "disagree": 0}, "on_each_pair's_order": {"agree": 1, "disagree": 0}, "mean_difference": 0.61, "mean_absolute_difference_as_percent_of_the_mean_size": 40.1, "mean_absolute_difference_in_changes_between_members_as_percent_of_their_mean_size": 2.0}, "RPBE against r²SCAN+rVV10": {"on_each_member's_sign": {"agree": 1, "disagree": 1}, "on_each_pair's_order": {"agree": 1, "disagree": 0}, "mean_difference": 2.43, "mean_absolute_difference_as_percent_of_the_mean_size": 160.2, "mean_absolute_difference_in_changes_between_members_as_percent_of_their_mean_size": 26.6}}}, {"quantity": "the adsorption energy, in eV", "methods_and_checks": ["Plane-wave PAW DFT on slabs in the DFT code, with no zero-point terms. A learned potential proposed the structures, r²SCAN+rVV10 converged them, and any other method is a single point on those. This sort of step missed our check against measurements. Against 10 barriers from the gas to the dissociation of H₂, CH₄ and NH₃ on elemental metals, derived from experiments, r²SCAN+rVV10 was off by 0.34 eV on average (55% of their mean size), and too low in 9. Of 24 differences over 0.3 eV between those cases, r²SCAN+rVV10 had the right sign in 24, and was off by 0.26 eV (35%) on average. Most of the references are for a rigid face, where ours relaxes. That of H₂ on Ru is on the way in from the gas, where ours is a later saddle. No precursor was checked. The methods' agreement is therefore also counted without them."], "members": [{"member": "CO", "note": "Its own record lists a doubt.", "r²SCAN+rVV10": -2.65, "rev-vdW-DF2": -2.07, "RPBE": 0.19}, {"member": "F", "note": "Its own record lists a doubt.", "r²SCAN+rVV10": -0.57, "rev-vdW-DF2": -0.3, "RPBE": 0.39}], "agreement": {"margin": 0.03, "rev-vdW-DF2 against r²SCAN+rVV10": {"on_each_member's_sign": {"agree": 2, "disagree": 0}, "on_each_pair's_order": {"agree": 1, "disagree": 0}, "mean_difference": 0.425, "mean_absolute_difference_as_percent_of_the_mean_size": 26.4, "mean_absolute_difference_in_changes_between_members_as_percent_of_their_mean_size": 14.9}, "RPBE against r²SCAN+rVV10": {"on_each_member's_sign": {"agree": 0, "disagree": 2}, "on_each_pair's_order": {"agree": 1, "disagree": 0}, "mean_difference": 1.9, "mean_absolute_difference_as_percent_of_the_mean_size": 118.0, "mean_absolute_difference_in_changes_between_members_as_percent_of_their_mean_size": 90.4}}}, {"quantity": "the reaction energy, in eV", "methods_and_checks": ["Plane-wave PAW DFT on slabs in the DFT code, with no zero-point terms. A learned potential proposed the structures, r²SCAN+rVV10 converged them, and any other method is a single point on those. This sort of step missed our check against measurements. Against 10 barriers from the gas to the dissociation of H₂, CH₄ and NH₃ on elemental metals, derived from experiments, r²SCAN+rVV10 was off by 0.34 eV on average (55% of their mean size), and too low in 9. Of 24 differences over 0.3 eV between those cases, r²SCAN+rVV10 had the right sign in 24, and was off by 0.26 eV (35%) on average. Most of the references are for a rigid face, where ours relaxes. That of H₂ on Ru is on the way in from the gas, where ours is a later saddle. No precursor was checked. The methods' agreement is therefore also counted without them."], "members": [{"member": "CO", "note": "Its own record lists a doubt.", "r²SCAN+rVV10": -3.99, "rev-vdW-DF2": -3.46, "RPBE": -1.1}, {"member": "F", "note": "Its own record lists a doubt.", "r²SCAN+rVV10": 0.05, "rev-vdW-DF2": 0.66, "RPBE": 1.99}], "agreement": {"margin": 0.03, "rev-vdW-DF2 against r²SCAN+rVV10": {"on_each_member's_sign": {"agree": 2, "disagree": 0}, "on_each_pair's_order": {"agree": 1, "disagree": 0}, "mean_difference": 0.57, "mean_absolute_difference_as_percent_of_the_mean_size": 28.2, "mean_absolute_difference_in_changes_between_members_as_percent_of_their_mean_size": 2.0}, "RPBE against r²SCAN+rVV10": {"on_each_member's_sign": {"agree": 2, "disagree": 0}, "on_each_pair's_order": {"agree": 1, "disagree": 0}, "mean_difference": 2.42, "mean_absolute_difference_as_percent_of_the_mean_size": 119.6, "mean_absolute_difference_in_changes_between_members_as_percent_of_their_mean_size": 23.5}}}]}